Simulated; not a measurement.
{"formula": "InMo3Se3", "space_group": "P6_3/m", "property": "Bader charges", "method": {"name": "r²SCAN+rVV10, with Bader's analysis of the density", "program": "our DFT code", "known_error": "In our tests on over 100 crystals, our DFT code's and VASP's mean charges of an element differed by 0.01 e in the median, and by about 0.3 e at most, in perchlorates, where our DFT code's match a calculation with all the electrons."}, "notes": ["A Bader charge is not an oxidation state: in a salt it's usually smaller, and in an alloy it also counts how the atoms share the space.", "Our own script averages the atoms' charges, and gives any maximum of the density on a bond between two like atoms of a non-metal or metalloid to those atoms.", "Electrons between the atoms, as in an electride, count as an atom's unless the density has a maximum there."], "caution": "The crystal's structure or ground state is in some doubt; see the notes after the results.", "structure": {"cell": {"a": 8.889, "c": 4.487}, "sites": [["In", "2c", "1/3", "2/3", 0.25], ["Mo", "6h", 0.1516, -0.0339, 0.25], ["Se", "6h", -0.0701, 0.6292, 0.25]], "relaxed_in": "r²SCAN+rVV10", "starting_structure": "a calculated one from the Materials Project"}, "values": {"mean_charges_e": {"In": 0.68, "Mo": 0.64, "Se": -0.86}, "mean_basin_volumes_Å3": {"In": 26.5, "Mo": 14.4, "Se": 27.9}}, "ground_state": {"method": "r²SCAN+rVV10", "program": "our DFT code", "energy_above_hull_meV_per_atom": 6, "magnetic_order": "none"}, "notes_on_the_results": {"notes": ["The remaining notes are on the crystal's structure and ground state.", "The crystal's relaxation moved far from the starting structure.", "The ground state's bands, in r²SCAN+rVV10, touch or overlap only slightly, and that functional can close a real gap."]}, "run_times": {"this_property": ["Our DFT code, r²SCAN+rVV10 single point with Bader charges (14 atoms, 396 k-points): 14 s on 16 vCPUs (AMD EPYC)."]}}